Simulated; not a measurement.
{"formula": "Y2TiO5", "space_group": "Pnma", "property": "point defect", "of": {"defect": "Al on Ti's site"}, "method": {"name": "r²SCAN supercell at one k-point, searched from several starting structures in PBEsol, relaxed in VASP, given its energies by single points in our DFT code, corrected for its size, and set against HSE06's band edges", "program": "VASP 6.6.1 for the supercells' structures, with our DFT code for their energies, our DFT code for the band edges and the permittivity, and pydefect 0.10.1 for the correction", "known_error": "Twenty-four acceptors' levels were 0.26 eV from measured ones on average, and mostly too deep, and localised holes were up to 0.8 eV too deep; formation energies were 0.5 eV off for Schottky and Frenkel pairs, nearly all in halides, and a like calculation of neutral oxygen vacancies was 0.8 eV off. All those tests but the oxygen vacancies' had VASP's energies for the supercells, and not our DFT code's. The cells weren't relaxed again in our DFT code, which would usually change the energies only slightly. A capture's relaxation and emission peak are more sensitive to that."}, "notes": ["Charges from +3 to −1 were calculated, in a supercell of 96 atoms whose images lie 10.3 Å apart. There, at one mean-value k-point, away from Γ, VASP relaxed 13 defect structures with PBEsol, and then, with r²SCAN, the best at each charge that the defect held. A relaxation stops, often at its first step in the second functional, once it is predicted to gain under 4 meV more in the first or 8 meV in the second, and that gain is counted. One that runs out of steps may have up to 50 meV left. The size correction (after Kumagai and Oba) uses a static permittivity of 12.9 to 17.0 by axis.", "This Al has no valence electron left to give once the defect's charge is −1, so at +1 the further holes are on the host's atoms, some of which may have formed a new bond. Only the nearest neighbours are listed, so longer bonds may be left out. In such a compound of Ti, HSE06's gap may be too wide as well as too narrow, and the levels' depths err with it. The edges' error also passes into the formation energies of charged states, and of those with a shallow or localised carrier.", "The remaining notes are on the crystal's structure and ground state.", "In a wide-gap oxide of Ti, V, Nb, Ta, Mo or W, the gap in r²SCAN is typically 0 to 15% below the measured edge of absorption, by our tests."], "caution": "Some of these results are doubtful; see the notes after them.", "structure": {"cell": {"a": 10.34, "b": 3.687, "c": 11.242}, "sites": [["Y", "4c", 0.1158, 0.25, 0.2232], ["Y", "4c", 0.1363, 0.25, 0.5563], ["Ti", "4c", 0.1735, 0.25, 0.8809], ["O", "4c", 0.0063, 0.25, 0.846], ["O", "4c", 0.2248, 0.25, 0.0429], ["O", "4c", 0.256, 0.25, 0.7299], ["O", "4c", 0.2653, 0.25, 0.3836], ["O", "4c", 0.4944, 0.25, 0.1052]], "relaxed_in": "r²SCAN", "starting_structure": "a calculated one from the Materials Project"}, "values": {"host_band_gap_eV": 5.19, "stable_charges": [1, 0, -1], "transition_levels": [{"charges": "+1/0", "above_valence_band_eV": null, "below_conduction_band_eV": null}, {"charges": "0/-1", "above_valence_band_eV": 1.26, "below_conduction_band_eV": 3.93, "kind": "hole localised at the defect"}], "formation_energy_with_fermi_level_at_valence_band_top_eV": {"+1": null, "0": 1.53, "-1": 2.79}, "formation_energy_with_fermi_level_in_mid_gap_eV": 0.2, "growth_for_these_energies": {"favours_the_defect": "most", "chemical_potentials_from_elements_at_0_K_eV": {"Al": -6.86, "Ti": -8.38}, "in_equilibrium_with": ["O₂ gas at 1000 K and 1 bar", "solid Y₂O₃ from the Materials Project", "solid YAlO₃ from the Materials Project"]}, "unpaired_electrons": {"+1": null, "0": 1, "-1": 0}, "capture_of_a_carrier": {"charge_before": 0, "captures": "electron", "zero_phonon_line_eV": 3.93, "relaxation_energy_eV": 1.28, "mean_phonon_energy_meV": 59, "huang_rhys_factor": 21.8, "classical_barrier_to_nonradiative_capture_eV": 1.37, "emission_peak_if_radiative_eV": 2.65, "emission_width_at_300_K_eV": 0.72}}, "ground_state": {"method": "r²SCAN", "program": "our DFT code", "energy_above_hull_meV_per_atom": 0, "magnetic_order": "none"}, "notes_on_the_results": {"notes": ["Aligned by the mean electrostatic potential, HSE06's valence-band top lies 0.74 eV below r²SCAN's, and its conduction-band bottom 0.60 eV above r²SCAN's, whose gap is 3.85 eV with the supercell's settings. Unless it is said below, a deep level stays put while those edges move, so its depth changes by that edge's shift.", "The formation energies and levels are from single points in our DFT code with r²SCAN, at the same k-point, on the structures that VASP relaxed: the perfect cell's and the defect's at charges of +1, 0 and −1, and also as the trapped hole distorts it. The elements' energies are our DFT code's too, as the chemical potentials are. The structures, the spins, the orbitals that decide which states count and the relaxation that follows a capture are VASP's. So are r²SCAN's own gap and band edges above, and the energy by which the perfect crystal traps a carrier, which therefore compares only roughly with the energies here.", "The level (+1/0) isn't settled, since if the localised hole comes out too deep, it comes out too near the valence band. At the level (0/−1) the hole is localised on a single O (one with 1 Al and 3 Y neighbours). Its energy is taken from the orbital that it empties, in the distorted cell with that orbital filled, since r²SCAN would spread it out, and moves with the valence-band top from r²SCAN to HSE06.", "At a charge of −1, it has 5 O at 1.77 to 1.94 Å, where Ti had 5 O at 1.77 to 1.95 Å. At a charge of +1, it has 5 O at 1.75 to 2.04 Å, where Ti had 5 O at 1.77 to 1.95 Å, and lies 0.3 Å off the site, and one O atom has moved 2.3 Å off its site. At a charge of 0 the defect has the localised hole. 59% of its orbital is on one O, with 15% on another O nearby. The first O's bond to Al, of 1.85 Å, shortens by 0.02 Å, and its 3 bonds to Y, of 2.32 Å, lengthen by between 0.12 and 0.24 Å. The O moves 0.21 Å relative to those neighbours.", "At a charge of 0 the defect can capture an electron from the conduction-band bottom, which frees 3.93 eV. The atoms then move, by 2.5 amu^½ Å in mass-weighted distance, and give 1.28 eV to phonons, so the emission peaks at 2.65 eV. Of that relaxation, 0.32 eV is the correction for the cell's size, mostly for the ions' polarisation beyond it. The motion and its forces are only those within the cell. By the forces that set off that motion, the phonons' mean energy is 59 meV, and so the Huang–Rhys factor is 22. That makes the band 0.65 eV wide at half its height in the cold, and 0.72 eV at 300 K. The two states' parabolas cross 1.4 eV up, which is the classical barrier to capture without light. Any error in HSE06's gap passes into these energies. Stiff modes rule the phonons' mean energy, so the Huang–Rhys factor is a lower bound. The electron is taken from its band's edge, though by this method it first traps itself in this crystal, by 0.62 eV, which would lower the zero-phonon line by as much. In our tests in GaN, this method's emission peaks were 0.15 to 0.9 eV too low.", "By this method a hole also traps itself in the perfect crystal, by 0.65 eV, so no more than the rest of its depth binds it to the defect.", "O₂ is taken as no richer than at 1000 K and 1 bar, and all else is at 0 K. With the Fermi level less than 2.40 eV below the conduction-band bottom its energy is below zero, so it would form until it had pushed the Fermi level back.", "With two or more holes, this defect may have a lower structure than the search found, since two O atoms can then bond, and not every pair was tried. So the values that this is likeliest to change aren't given, and the others are for the structures that were found."]}, "run_times": {"this_property": ["Our DFT code, r²SCAN single point, 6 runs: from 18 s (32 atoms, 24 k-points) to 2.7 min (96 atoms, 1 k-point, spin-polarised) on 4 vCPUs, summing to 7.5 min.", "Our DFT code, HSE06 single point with band energies (32 atoms, 12 k-points, bands at 3 k-points): 1.8 min on 16 vCPUs (AMD EPYC).", "Our DFT code, r²SCAN single point with band energies, 2 runs (32 atoms, 48 k-points): 40 s (bands at 4 k-points) and 94 s (bands at 13 k-points) on 4 vCPUs.", "Our DFT code, r²SCAN DFPT Γ-point phonons, permittivity and Born charges with their ground state (32 atoms, 24 k-points, further k-points of its own for the field's response): 83 s on 16 vCPUs (AMD EPYC).", "pydefect, finite-size charge corrections, 22 runs: 2 to 6 s each on 4 vCPUs, summing to 66 s.", "Its runs, timed or not, include those on the perfect crystal, and any on an element, but not those behind its hull of competing phases."]}}